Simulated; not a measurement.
{"subject": "Diffusion of Al in place of Ti, with one Ti vacancy, along the Σ13 (320)[001] symmetric tilt boundary of TiN (rock salt)", "series": ["Vacancies, alone or with a guest, diffusing along the Σ13 (320)[001] symmetric tilt boundary of TiN (rock salt), in which the moving element changes", "Diffusion of Al in place of Ti, with one Ti vacancy, along grain boundaries of TiN (rock salt), in which the boundary changes"], "method": "Plane-wave PAW r²SCAN, at a cutoff of 510 eV, with no spin–orbit coupling, zero-point energy, tunnelling or entropy. The periodic cell has 252 sites and one defect, 9.9 Å from its images. Its size is fixed, as are the atoms at its second boundary, 12.8 Å away. The perfect crystal's cell has 128 sites, and meshes that are about as dense. A learned potential proposed the defect's forms and the hops between them, some of several atoms at once, within about 4.5 Å of the boundary. An optimiser of ours then relaxed on r²SCAN's forces the forms that might be lowest, and the forms and saddles of the lowest routes, aiming at 0.03 eV/Å, on 4 k-points and with a Gaussian smearing of 0.25 eV. Those runs had no spin. It passed by those of the host's hops that the potential, corrected by the case's DFT results, put about 0.3 eV or more under their route's top. Hops in which atoms pass from site to site in a ring round the cell were left out. Each relaxed hop was traced from end to end, in steps that move no atom by more than about 1 Å, so a short one may have no points but its ends and its top. No frequencies were calculated. Each energy is a single point on 23 k-points, with a search for lower electronic states, extrapolated from a smearing of 0.15 eV. There the program solves a few k-points and interpolates to the rest, and the search's trials take a coarser mesh. The other methods are such single points on r²SCAN's deciding structures, on 23 k-points, scaled to their own volume of TiN: PBEsol (480 eV, lengths × 0.9931) and RPBE (480 eV, lengths × 1.01). Lengths, charges and moments are r²SCAN's. A route is a chain of hops that carries Al on without end, at least partly along the named direction, and its migration barrier is its highest point over that defect's lowest form. A guest and its vacancy or extra atom travel together, within about half the cell's width, so routes on which they part are left out. Of the host's atoms only Ti was sent from site to site, so forms and routes with antisites weren't sought, though any that turned up count. They could raise or lower the barrier. Each migration barrier counts from the lowest state in its own cell, so where the boundary binds the mover it can have a higher one than the crystal and still carry more.", "known_errors": "In random cases without a gap, a second search, twice as hard and on another potential, changed the easiest direction's value by 0.03 eV on average (2% of the mean value), and by over 0.1 eV in 4 of 32, and the other direction's by 0.02 eV on average (1% of the mean value), and by over 0.1 eV in 3 of 32. In tests, mostly of metals' grain boundaries, a new search in a cell of about twice the area changed the easiest direction's value by 0.15 eV on average (8% of the mean value), and by over 0.1 eV in 7 of 12, and the other direction's by 0.13 eV on average (6% of the mean value), and by over 0.1 eV in 3 of 11. One ordered boundary or interface at 0 K isn't a real one, which is more disordered and has many routes.", "lab_check": "Too few measurements could be compared to pass or fail our migration barriers in conducting compounds. The mean error of r²SCAN was 1.56 eV for 3 loosely measured activation energies of guests in films of TiN (205% of their size, with all of ours too high). Such measurements disagree widely, and a film may have open gaps between its grains.", "clean_boundary": {"method": "r²SCAN", "crystal": "rock salt", "sigma": 13, "disorientation_deg": 22.62, "energy_J_m2": 2.097, "excess_volume_A": 0.46, "work_of_separation_J_m2": 2.26, "roomiest_hole_radius_A": 2.15, "roomiest_hole_radius_in_the_bulk_A": 1.83, "repeat_in_coincidence_cells": 1, "found_by": "A search of 489 trials on interatomic potentials, ranked by the learned PET-MAD, varied the grains' slide, the boundary's number of atoms and its repeat, at the crystal's composition. r²SCAN relaxed the lowest candidates, and this is the lowest of those that ended soundly, or the simplest that ties with it."}, "in_the_perfect_crystal": [{"defect": "Al in place of Ti, with one Ti vacancy", "searched": {"PET-MAD": {"starts": 20, "forms": 4, "paths": 13}, "r²SCAN": {"forms": 4, "paths": 2}}, "forms": [{"form": "A", "Al": {"neighbours_A": {"N": [1.97, 2.03, 2.06, 2.06, 2.06, 2.06]}, "next_atom_beyond_those_A": 2.99, "Voronoi_volume_A3": 8.5, "from_the_nearest_Ti_site_A": 0.01, "Bader_charge_e": 2.54}, "emptiest_Ti_site_before_it_was_emptied": {"neighbours_A": {"N": [2.12, 2.12, 2.12, 2.12, 2.12, 2.12]}, "next_atom_beyond_those_A": 2.99, "Voronoi_volume_A3": 9.5}, "nearest_atom_to_that_site_now_A": 2.17, "Al_to_that_A": 4.24, "over_the_lowest_form_eV": {"r²SCAN": 0.0}}, {"form": "B", "Al": {"neighbours_A": {"N": [2.0, 2.0, 2.05, 2.05, 2.12, 2.13]}, "next_atom_beyond_those_A": 2.91, "Voronoi_volume_A3": 8.7, "from_the_nearest_Ti_site_A": 0.11, "Bader_charge_e": 2.54}, "emptiest_Ti_site_before_it_was_emptied": {"neighbours_A": {"N": [2.12, 2.12, 2.12, 2.12, 2.12, 2.12]}, "next_atom_beyond_those_A": 2.99, "Voronoi_volume_A3": 9.5}, "nearest_atom_to_that_site_now_A": 2.18, "Al_to_that_A": 2.89, "over_the_lowest_form_eV": {"r²SCAN": 0.23}}], "main_hops": [{"hop": 1, "between_forms": ["B", "B"], "atoms_that_move_A": [["Al", 2.78]], "Al_at_the_top": {"neighbours_A": {"N": [1.75, 1.75]}, "next_atom_beyond_those_A": 2.11, "Voronoi_volume_A3": 10.3, "Bader_charge_e": 2.48}, "top_over_its_two_ends_eV": {"r²SCAN": [2.21, 2.21]}, "top_over_the_lowest_form_eV": {"r²SCAN": 2.44}}, {"hop": 2, "between_forms": ["A", "B"], "atoms_that_move_A": [["Ti", 2.84]], "Ti_at_the_top": {"neighbours_A": {"N": [1.87, 1.87, 2.13, 2.14]}, "next_atom_beyond_those_A": 2.47, "Voronoi_volume_A3": 10.9, "Bader_charge_e": 1.81}, "top_over_its_two_ends_eV": {"r²SCAN": [3.81, 3.58]}, "top_over_the_lowest_form_eV": {"r²SCAN": 3.81}}], "lowest_route_in_any_direction": {"hops_in_a_repeat": 6, "repeat_A": 3.0, "highest_hop": 2, "migration_barrier_eV": {"r²SCAN": 3.81, "PBEsol": 3.94, "RPBE": 3.48}}}], "at_the_boundary": [{"defect": "Al in place of Ti, with one Ti vacancy", "searched": {"PET-MAD": {"starts": 291, "forms": 337, "paths": 1352}, "r²SCAN": {"forms": 37, "paths": 17, "further_tops_looked_at": 6}}, "forms": [{"form": "A", "Al": {"height_A": 2.56, "neighbours_A": {"N": [1.93, 1.96, 2.07, 2.08, 2.08, 2.15]}, "next_atom_beyond_those_A": 2.9, "Voronoi_volume_A3": 8.5, "from_the_nearest_Ti_site_A": 0.02, "Bader_charge_e": 2.54}, "emptiest_Ti_site_before_it_was_emptied": {"height_A": 3.8, "neighbours_A": {"N": [2.07, 2.08, 2.12, 2.12, 2.21, 2.22]}, "next_atom_beyond_those_A": 2.8, "Voronoi_volume_A3": 9.6}, "nearest_atom_to_that_site_now_A": 2.12, "Al_to_that_A": 5.91, "over_the_lowest_form_eV": {"r²SCAN": 0.0}}, {"form": "B", "Al": {"height_A": 1.05, "neighbours_A": {"N": [1.89, 1.92, 1.96, 2.08, 2.1]}, "next_atom_beyond_those_A": 2.74, "Voronoi_volume_A3": 9.7, "from_the_nearest_Ti_site_A": 0.02, "Bader_charge_e": 2.42}, "emptiest_Ti_site_before_it_was_emptied": {"height_A": 3.8, "neighbours_A": {"N": [2.07, 2.08, 2.12, 2.12, 2.21, 2.22]}, "next_atom_beyond_those_A": 2.8, "Voronoi_volume_A3": 9.6}, "nearest_atom_to_that_site_now_A": 2.1, "Al_to_that_A": 5.06, "over_the_lowest_form_eV": {"r²SCAN": 0.0}}, {"form": "C", "Al": {"height_A": 0.36, "neighbours_A": {"N": [1.91, 1.97, 2.05, 2.06, 2.07, 2.12]}, "next_atom_beyond_those_A": 2.9, "Voronoi_volume_A3": 8.4, "from_the_nearest_Ti_site_A": 0.06, "Bader_charge_e": 2.54}, "emptiest_Ti_site_before_it_was_emptied": {"height_A": 3.8, "neighbours_A": {"N": [2.07, 2.08, 2.12, 2.12, 2.21, 2.22]}, "next_atom_beyond_those_A": 2.8, "Voronoi_volume_A3": 9.6}, "nearest_atom_to_that_site_now_A": 2.11, "Al_to_that_A": 5.04, "over_the_lowest_form_eV": {"r²SCAN": 0.03}}, {"form": "D", "Al": {"height_A": 2.0, "neighbours_A": {"N": [1.85, 1.96, 2.0, 2.01, 2.26]}, "next_atom_beyond_those_A": 2.82, "Voronoi_volume_A3": 10.0, "from_the_nearest_Ti_site_A": 0.16, "Bader_charge_e": 2.51}, "emptiest_Ti_site_before_it_was_emptied": {"height_A": 1.05, "neighbours_A": {"N": [1.95, 1.96, 2.06, 2.12, 2.12]}, "next_atom_beyond_those_A": 2.77, "Voronoi_volume_A3": 10.4}, "nearest_atom_to_that_site_now_A": 1.96, "Al_to_that_A": 2.7, "over_the_lowest_form_eV": {"r²SCAN": 0.35}}, {"form": "E", "Al": {"height_A": 1.08, "neighbours_A": {"N": [1.89, 1.89, 1.95, 2.08, 2.08]}, "next_atom_beyond_those_A": 2.79, "Voronoi_volume_A3": 9.8, "from_the_nearest_Ti_site_A": 0.05, "Bader_charge_e": 2.48}, "emptiest_Ti_site_before_it_was_emptied": {"height_A": 0.65, "neighbours_A": {"N": [2.07, 2.12, 2.12, 2.27, 2.29]}, "next_atom_beyond_those_A": 2.91, "Voronoi_volume_A3": 12.2}, "nearest_atom_to_that_site_now_A": 2.18, "Al_to_that_A": 3.75, "over_the_lowest_form_eV": {"r²SCAN": 0.4}}, {"form": "F", "Al": {"height_A": 2.85, "neighbours_A": {"N": [2.0, 2.01, 2.05, 2.05, 2.08, 2.37]}, "next_atom_beyond_those_A": 2.94, "Voronoi_volume_A3": 9.2, "from_the_nearest_Ti_site_A": 0.21, "Bader_charge_e": 2.53}, "emptiest_Ti_site_before_it_was_emptied": {"height_A": 2.57, "neighbours_A": {"N": [2.05, 2.06, 2.12, 2.12, 2.15, 2.2]}, "next_atom_beyond_those_A": 2.91, "Voronoi_volume_A3": 9.5}, "nearest_atom_to_that_site_now_A": 2.04, "Al_to_that_A": 2.75, "over_the_lowest_form_eV": {"r²SCAN": 0.59}}, {"form": "G", "Al": {"height_A": 1.07, "neighbours_A": {"N": [1.86, 1.93, 1.95, 2.02, 2.35]}, "next_atom_beyond_those_A": 2.75, "Voronoi_volume_A3": 10.1, "from_the_nearest_Ti_site_A": 0.22, "Bader_charge_e": 2.39}, "emptiest_Ti_site_before_it_was_emptied": {"height_A": 2.06, "neighbours_A": {"N": [1.95, 2.01, 2.09, 2.12, 2.12]}, "next_atom_beyond_those_A": 2.86, "Voronoi_volume_A3": 10.5}, "nearest_atom_to_that_site_now_A": 1.99, "Al_to_that_A": 2.66, "over_the_lowest_form_eV": {"r²SCAN": 0.66}}, {"form": "H", "Al": {"height_A": 1.05, "neighbours_A": {"N": [1.89, 1.91, 1.96, 2.08, 2.1]}, "next_atom_beyond_those_A": 2.76, "Voronoi_volume_A3": 9.7, "from_the_nearest_Ti_site_A": 0.02, "Bader_charge_e": 2.43}, "emptiest_Ti_site_before_it_was_emptied": {"height_A": 1.06, "neighbours_A": {"N": [2.09, 2.12, 2.12, 2.18, 2.26, 2.28]}, "next_atom_beyond_those_A": 2.98, "Voronoi_volume_A3": 10.3}, "nearest_atom_to_that_site_now_A": 2.16, "Al_to_that_A": 5.1, "over_the_lowest_form_eV": {"r²SCAN": 0.76}}, {"form": "I", "Al": {"height_A": 2.89, "neighbours_A": {"N": [1.89, 2.0, 2.07, 2.16, 2.18, 2.2]}, "next_atom_beyond_those_A": 2.96, "Voronoi_volume_A3": 9.0, "from_the_nearest_Ti_site_A": 0.13, "Bader_charge_e": 2.53}, "emptiest_Ti_site_before_it_was_emptied": {"height_A": 2.06, "neighbours_A": {"N": [1.95, 2.01, 2.09, 2.12, 2.12]}, "next_atom_beyond_those_A": 2.86, "Voronoi_volume_A3": 10.5}, "nearest_atom_to_that_site_now_A": 1.97, "Al_to_that_A": 2.82, "over_the_lowest_form_eV": {"r²SCAN": 0.92}}, {"form": "J", "Al": {"height_A": 2.84, "neighbours_A": {"N": [1.93, 2.01, 2.03, 2.12, 2.14, 2.32]}, "next_atom_beyond_those_A": 2.79, "Voronoi_volume_A3": 9.1, "from_the_nearest_Ti_site_A": 0.18, "Bader_charge_e": 2.53}, "emptiest_Ti_site_before_it_was_emptied": {"height_A": 1.06, "neighbours_A": {"N": [2.09, 2.12, 2.12, 2.18, 2.26, 2.28]}, "next_atom_beyond_those_A": 2.98, "Voronoi_volume_A3": 10.3}, "nearest_atom_to_that_site_now_A": 2.16, "Al_to_that_A": 2.94, "over_the_lowest_form_eV": {"r²SCAN": 0.93}}, {"form": "K", "Al": {"height_A": 2.1, "neighbours_A": {"N": [1.93, 1.93, 1.96, 2.0, 2.26]}, "next_atom_beyond_those_A": 2.82, "Voronoi_volume_A3": 10.1, "from_the_nearest_Ti_site_A": 0.16, "Bader_charge_e": 2.51}, "emptiest_Ti_site_before_it_was_emptied": {"height_A": 2.99, "neighbours_A": {"N": [2.0, 2.12, 2.12, 2.17, 2.18, 2.18]}, "next_atom_beyond_those_A": 2.92, "Voronoi_volume_A3": 9.6}, "nearest_atom_to_that_site_now_A": 2.07, "Al_to_that_A": 2.79, "over_the_lowest_form_eV": {"r²SCAN": 1.25}}], "main_hops": [{"hop": 1, "between_forms": ["G", "D"], "atoms_that_move_A": [["Al", 2.5]], "Al_at_the_top": {"height_A": 0.78, "neighbours_A": {"N": [1.79, 1.81]}, "next_atom_beyond_those_A": 2.52, "Voronoi_volume_A3": 12.8, "Bader_charge_e": 1.67}, "top_over_its_two_ends_eV": {"r²SCAN": [0.39, 0.7]}, "top_over_the_lowest_form_eV": {"r²SCAN": 1.05}}, {"hop": 2, "between_forms": ["one that isn't listed", "one that isn't listed"], "atoms_that_move_A": [["Ti", 2.79]], "Ti_at_the_top": {"height_A": 0.77, "neighbours_A": {"N": [1.93, 1.93]}, "next_atom_beyond_those_A": 2.17, "Voronoi_volume_A3": 13.6, "Bader_charge_e": 1.7, "moment_muB": 0.58}, "top_over_the_lowest_form_eV": {"r²SCAN": 2.53}}, {"hop": 3, "between_forms": ["D", "one that isn't listed"], "atoms_that_move_A": [["Ti", 2.6]], "Ti_at_the_top": {"height_A": 0.67, "neighbours_A": {"N": [1.82, 1.86]}, "next_atom_beyond_those_A": 2.55, "Voronoi_volume_A3": 13.1, "Bader_charge_e": 1.57, "moment_muB": 0.19}, "top_over_the_lowest_form_eV": {"r²SCAN": 2.57}}, {"hop": 4, "between_forms": ["H", "E"], "atoms_that_move_A": [["Ti", 2.87]], "Ti_at_the_top": {"height_A": 0.77, "neighbours_A": {"N": [1.91, 1.94]}, "next_atom_beyond_those_A": 2.28, "Voronoi_volume_A3": 13.6, "Bader_charge_e": 1.7, "moment_muB": 0.46}, "top_over_its_two_ends_eV": {"r²SCAN": [1.87, 2.23]}, "top_over_the_lowest_form_eV": {"r²SCAN": 2.63}}, {"hop": 5, "between_forms": ["I", "K"], "atoms_that_move_A": [["Al", 2.68]], "Al_at_the_top": {"height_A": 1.58, "neighbours_A": {"N": [1.77, 1.87]}, "next_atom_beyond_those_A": 2.18, "Voronoi_volume_A3": 11.3, "Bader_charge_e": 2.44}, "top_over_its_two_ends_eV": {"r²SCAN": [2.04, 1.71]}, "top_over_the_lowest_form_eV": {"r²SCAN": 2.96}}, {"hop": 6, "between_forms": ["F", "J"], "atoms_that_move_A": [["Ti", 3.01]], "Ti_at_the_top": {"height_A": 2.11, "neighbours_A": {"N": [1.9, 1.91, 2.05, 2.22]}, "next_atom_beyond_those_A": 2.48, "Voronoi_volume_A3": 11.1, "Bader_charge_e": 1.8}, "top_over_its_two_ends_eV": {"r²SCAN": [3.23, 2.89]}, "top_over_the_lowest_form_eV": {"r²SCAN": 3.81}}], "lowest_route_along_[001]": {"hops_in_a_repeat": 14, "repeat_A": {"[001]": 4.23, "[2-30]": 0.0}, "highest_hop": 4, "migration_barrier_eV": {"r²SCAN": 2.63, "PBEsol": 2.77, "RPBE": 2.33}}, "lowest_route_along_[2-30]": {"hops_in_a_repeat": 17, "repeat_A": {"[001]": 2.12, "[2-30]": 7.63}, "highest_hop": 6, "migration_barrier_eV": {"r²SCAN": 3.81, "PBEsol": 3.83, "RPBE": 3.31}}}], "result": {"in the perfect crystal": {"migration_barrier_eV": {"r²SCAN": 3.81, "PBEsol": 3.94, "RPBE": 3.48}}, "along [001]": {"migration_barrier_eV": {"r²SCAN": 2.63, "PBEsol": 2.77, "RPBE": 2.33}}, "along [2-30]": {"migration_barrier_eV": {"r²SCAN": 3.81, "PBEsol": 3.83, "RPBE": 3.31}}, "segregation_energy_eV_negative_if_bound": {"r²SCAN": -0.7, "PBEsol": -0.66, "RPBE": -0.59}, "easiest_top_over_the_lowest_state_in_the_perfect_crystal_eV": {"r²SCAN": 1.94, "PBEsol": 2.11, "RPBE": 1.74}, "easiest_direction_less_the_perfect_crystal_eV": {"r²SCAN": -1.18, "PBEsol": -1.17, "RPBE": -1.15}, "agreement": "The methods agree on the sign. In r²SCAN, PBEsol and RPBE the migration barrier is lower along the boundary. They span 0.03 eV, or 3% of the largest.", "with_the_segregation_energy_counted": {"about": "That difference plus the segregation energy is the change in the activation energy of the flux that this defect carries, while it's dilute and in equilibrium with the perfect crystal. A strongly bound one soon fills its sites, and then gains less. Another defect may carry more.", "easiest_direction_less_the_perfect_crystal_eV": {"r²SCAN": -1.87, "PBEsol": -1.82, "RPBE": -1.73}, "agreement": "The methods agree on the sign. In r²SCAN, PBEsol and RPBE that flux has a lower activation energy along the boundary. They span 0.14 eV, or 7% of the largest."}, "log10_rates": {"about": "The common logarithm of (kT/h) exp(−E/kT), per second, with that migration barrier as E. The prefactor is assumed, and entropies and correlation are left out, so it may be off by a few powers of ten. It's for a defect that is already there.", "at_100_C": {"easiest direction": {"r²SCAN": -22.6, "PBEsol": -24.5, "RPBE": -18.6, "spread": 5.9}, "perfect crystal": {"r²SCAN": -38.6, "PBEsol": -40.3, "RPBE": -34.1, "spread": 6.2}}, "at_400_C": {"easiest direction": {"r²SCAN": -6.5, "PBEsol": -7.6, "RPBE": -4.3, "spread": 3.3}, "perfect crystal": {"r²SCAN": -15.4, "PBEsol": -16.4, "RPBE": -12.9, "spread": 3.5}}}}, "structures": {"of": "Al in place of Ti, with one Ti vacancy, at the boundary, relaxed in r²SCAN", "cell_A": [[6.3483, -7.6297, 0.0], [6.3483, 7.6297, 0.0], [0.0, 0.0, 25.5731]], "boundary_at_z_A": 12.79, "symbols": "N N N N N N N N N N N N N N N N N N Ti Ti Ti Ti Ti Ti Ti Ti Ti Ti Ti Ti Ti Ti Ti N N N N N N N N N N N N N N N N N N N N N N N N N N N N N N N N N N N N N N N N N N N N N N N N N N N N N N N N N N N N N N N N N N N N N N N N N N N N N N N N N N N N N N N N N N N N N N N N N N N N N N N N N N N N Ti Ti Ti Ti Ti Ti Ti Ti Ti Ti Ti Ti Ti Ti Ti Ti Ti Ti Ti Ti Ti Ti Ti Ti Ti Ti Ti Ti Ti Ti Ti Ti Ti Ti Ti Ti Ti Ti Ti Ti Ti Ti Ti Ti Ti Ti Ti Ti Ti Ti Ti Ti Ti Ti Ti Ti Ti Ti Ti Ti Ti Ti Ti Ti Ti Ti Ti Ti Ti Ti Ti Ti Ti Ti Ti Ti Ti Ti Ti Ti Ti Ti Ti Ti Ti Ti Ti Ti Ti Ti Ti Ti Ti Ti Ti Ti Ti Ti Ti Ti Ti Ti Ti Ti Ti Ti Ti Ti Ti Al", "lowest_form_A": [[1.06, 1.81, 0.38], [1.06, 4.76, 0.58], [3.17, 0.18, 1.67], [-1.06, 6.21, 23.64], [3.17, 3.3, 24.41], [3.17, 0.32, 24.59], [5.29, 1.81, 0.38], [5.29, 4.76, 0.58], [7.41, 0.18, 1.67], [3.17, 6.21, 23.64], [7.41, 3.3, 24.41], [7.41, 0.32, 24.59], [9.52, 1.81, 0.38], [9.52, 4.76, 0.58], [11.64, 0.18, 1.67], [7.41, 6.21, 23.64], [11.64, 3.3, 24.41], [11.64, 0.32, 24.59], [3.17, 1.77, 0.35], [-1.06, 4.66, 0.65], [1.06, 0.19, 1.71], [1.06, 3.33, 24.52], [1.06, 0.33, 24.52], [7.41, 1.77, 0.35], [3.17, 4.66, 0.65], [5.29, 0.19, 1.71], [5.29, 3.33, 24.52], [5.29, 0.33, 24.52], [11.64, 1.77, 0.35], [7.41, 4.66, 0.65], [9.52, 0.19, 1.71], [9.52, 3.33, 24.52], [9.52, 0.33, 24.52], [3.17, 3.1, 2.01], [-1.06, 6.0, 2.51], [1.06, 1.39, 3.3], [1.06, 4.32, 3.75], [1.06, 7.24, 4.42], [3.17, 2.58, 5.02], [-1.06, 5.48, 5.56], [1.05, 0.8, 6.18], [1.05, 3.74, 6.76], [1.07, 6.64, 7.31], [3.16, 2.01, 7.95], [-1.06, 4.93, 8.59], [1.11, 0.21, 9.07], [1.05, 3.18, 9.78], [1.02, 6.04, 10.22], [3.17, 1.43, 10.87], [-1.06, 4.4, 11.55], [-1.06, 7.24, 11.71], [1.06, 5.82, 13.14], [1.06, 2.86, 13.32], [-1.06, 7.44, 14.42], [-1.06, 4.51, 14.75], [3.17, 1.63, 15.28], [1.06, 6.24, 16.06], [1.06, 3.3, 16.5], [1.06, 0.39, 17.19], [-1.06, 5.05, 17.78], [3.17, 2.16, 18.33], [1.06, 6.83, 18.94], [1.06, 3.9, 19.51], [1.06, 1.0, 20.08], [-1.06, 5.62, 20.72], [3.17, 2.75, 21.28], [1.06, 7.43, 21.84], [1.06, 4.46, 22.55], [1.06, 1.6, 23.02], [7.41, 3.1, 2.01], [3.18, 6.0, 2.52], [5.29, 1.38, 3.29], [5.29, 4.31, 3.73], [5.29, 7.24, 4.43], [7.41, 2.58, 5.02], [3.18, 5.47, 5.56], [5.29, 0.81, 6.17], [5.29, 3.75, 6.73], [5.29, 6.61, 7.27], [7.42, 2.01, 7.95], [3.17, 4.88, 8.5], [5.29, 0.18, 9.07], [5.29, 3.17, 9.76], [5.29, 5.98, 10.26], [7.41, 1.43, 10.87], [3.17, 4.34, 11.6], [3.17, 7.31, 11.78], [5.29, 5.83, 13.13], [5.29, 2.84, 13.34], [3.17, 7.44, 14.44], [3.17, 4.52, 14.76], [7.41, 1.63, 15.28], [5.29, 6.24, 16.06], [5.29, 3.31, 16.51], [5.29, 0.4, 17.18], [3.17, 5.05, 17.78], [7.41, 2.16, 18.33], [5.29, 6.83, 18.94], [5.29, 3.9, 19.51], [5.29, 1.0, 20.08], [3.17, 5.62, 20.72], [7.41, 2.75, 21.28], [5.29, 7.43, 21.84], [5.29, 4.46, 22.56], [5.29, 1.6, 23.02], [11.64, 3.11, 2.01], [7.4, 6.0, 2.52], [9.52, 1.39, 3.3], [9.52, 4.32, 3.75], [9.52, 7.24, 4.42], [11.64, 2.57, 5.03], [7.4, 5.47, 5.56], [9.53, 0.8, 6.18], [9.53, 3.74, 6.76], [9.51, 6.64, 7.31], [11.64, 2.06, 7.95], [7.41, 4.88, 8.5], [9.47, 0.21, 9.07], [9.53, 3.18, 9.78], [9.56, 6.04, 10.22], [11.64, 1.55, 11.09], [7.4, 4.34, 11.6], [7.41, 7.31, 11.78], [9.52, 5.82, 13.14], [9.52, 2.86, 13.32], [7.41, 7.44, 14.44], [7.41, 4.52, 14.76], [11.64, 1.63, 15.27], [9.52, 6.24, 16.06], [9.52, 3.3, 16.5], [9.52, 0.39, 17.19], [7.41, 5.05, 17.78], [11.64, 2.16, 18.32], [9.52, 6.83, 18.94], [9.52, 3.9, 19.51], [9.52, 1.0, 20.08], [7.41, 5.62, 20.72], [11.64, 2.76, 21.28], [9.52, 7.43, 21.84], [9.52, 4.46, 22.55], [9.52, 1.6, 23.02], [1.06, 3.06, 2.01], [1.06, 5.94, 2.31], [3.17, 1.39, 3.31], [-1.06, 4.35, 3.73], [-1.06, 7.21, 4.46], [1.05, 2.54, 5.01], [1.07, 5.5, 5.55], [3.17, 0.8, 6.22], [3.17, 3.73, 6.77], [-1.06, 6.69, 7.31], [0.98, 1.97, 7.95], [1.07, 4.89, 8.53], [3.22, 0.24, 8.98], [3.17, 3.12, 9.8], [1.05, 1.31, 10.71], [1.07, 4.3, 11.72], [1.06, 7.3, 11.72], [-1.06, 5.85, 13.13], [3.18, 2.95, 13.41], [1.06, 7.43, 14.48], [1.04, 4.56, 14.77], [1.05, 1.7, 15.05], [-1.06, 6.26, 16.09], [3.17, 3.28, 16.49], [3.17, 0.4, 17.22], [1.05, 5.08, 17.76], [1.06, 2.14, 18.31], [-1.06, 6.84, 18.98], [-1.06, 3.9, 19.53], [3.17, 0.96, 20.09], [1.06, 5.64, 20.68], [1.06, 2.75, 21.31], [-1.06, 7.41, 21.77], [-1.06, 4.51, 22.58], [3.17, 1.61, 23.0], [1.06, 6.32, 23.51], [5.29, 3.07, 2.01], [5.29, 5.94, 2.31], [7.41, 1.38, 3.31], [3.17, 4.34, 3.72], [3.19, 7.22, 4.46], [5.29, 2.53, 4.99], [5.29, 5.46, 5.5], [7.41, 0.8, 6.22], [7.4, 3.73, 6.77], [3.23, 6.7, 7.36], [5.29, 2.02, 7.92], [5.29, 4.94, 8.53], [7.35, 0.24, 8.98], [7.41, 3.13, 9.8], [3.22, 6.07, 10.17], [5.29, 1.33, 10.75], [5.29, 4.3, 11.7], [5.29, 7.31, 11.68], [3.18, 5.86, 13.11], [7.4, 2.95, 13.41], [5.29, 7.43, 14.47], [5.29, 4.56, 14.77], [5.29, 1.69, 15.08], [3.18, 6.24, 16.08], [7.41, 3.28, 16.49], [7.41, 0.4, 17.22], [5.29, 5.08, 17.76], [5.29, 2.14, 18.3], [3.17, 6.84, 18.98], [3.17, 3.91, 19.53], [7.41, 0.96, 20.09], [5.29, 5.64, 20.68], [5.29, 2.74, 21.31], [3.17, 7.4, 21.77], [3.17, 4.51, 22.58], [7.41, 1.61, 23.0], [5.29, 6.32, 23.52], [9.52, 3.06, 2.01], [9.52, 5.94, 2.31], [11.64, 1.39, 3.32], [7.41, 4.34, 3.72], [7.39, 7.22, 4.46], [9.53, 2.55, 5.01], [9.51, 5.5, 5.55], [11.64, 0.78, 6.3], [11.64, 3.78, 6.72], [7.35, 6.7, 7.36], [9.59, 1.97, 7.95], [9.51, 4.89, 8.53], [11.64, 3.07, 9.83], [7.35, 6.07, 10.17], [9.53, 1.31, 10.71], [9.51, 4.3, 11.72], [9.52, 7.3, 11.72], [7.4, 5.86, 13.11], [11.64, 2.86, 13.29], [9.52, 7.43, 14.48], [9.54, 4.56, 14.77], [9.52, 1.7, 15.05], [7.4, 6.24, 16.08], [11.64, 3.28, 16.47], [11.64, 0.4, 17.22], [9.52, 5.08, 17.76], [9.52, 2.14, 18.31], [7.41, 6.84, 18.98], [7.41, 3.91, 19.53], [11.64, 0.96, 20.09], [9.52, 5.64, 20.68], [9.52, 2.75, 21.31], [7.41, 7.4, 21.77], [7.41, 4.51, 22.58], [11.64, 1.62, 23.0], [9.52, 6.32, 23.51], [-1.06, 6.0, 10.22]], "top_of_the_easiest_route_A": [[1.06, 1.81, 0.38], [1.06, 4.76, 0.58], [3.17, 0.18, 1.67], [-1.06, 6.21, 23.64], [3.17, 3.3, 24.41], [3.17, 0.32, 24.59], [5.29, 1.81, 0.38], [5.29, 4.76, 0.58], [7.41, 0.18, 1.67], [3.17, 6.21, 23.64], [7.41, 3.3, 24.41], [7.41, 0.32, 24.59], [9.52, 1.81, 0.38], [9.52, 4.76, 0.58], [11.64, 0.18, 1.67], [7.41, 6.21, 23.64], [11.64, 3.3, 24.41], [11.64, 0.32, 24.59], [3.17, 1.77, 0.35], [-1.06, 4.66, 0.65], [1.06, 0.19, 1.71], [1.06, 3.33, 24.52], [1.06, 0.33, 24.52], [7.41, 1.77, 0.35], [3.17, 4.66, 0.65], [5.29, 0.19, 1.71], [5.29, 3.33, 24.52], [5.29, 0.33, 24.52], [11.64, 1.77, 0.35], [7.41, 4.66, 0.65], [9.52, 0.19, 1.71], [9.52, 3.33, 24.52], [9.52, 0.33, 24.52], [3.18, 3.1, 2.0], [-1.06, 5.99, 2.51], [1.06, 1.38, 3.29], [1.06, 4.31, 3.74], [1.06, 7.22, 4.41], [3.18, 2.57, 5.01], [-1.05, 5.45, 5.54], [1.06, 0.79, 6.16], [1.06, 3.73, 6.73], [1.06, 6.62, 7.31], [3.17, 2.0, 7.94], [-1.04, 4.86, 8.49], [1.04, 0.2, 9.04], [1.06, 3.17, 9.78], [1.05, 6.07, 10.26], [3.13, 1.38, 10.84], [-1.08, 4.32, 11.63], [-1.06, 7.28, 11.78], [1.06, 5.91, 13.1], [1.08, 2.88, 13.36], [-1.06, 7.46, 14.45], [-1.06, 4.55, 14.8], [3.16, 1.62, 15.34], [1.06, 6.26, 16.08], [1.06, 3.33, 16.52], [1.05, 0.43, 17.22], [-1.06, 5.07, 17.8], [3.17, 2.18, 18.35], [1.06, 6.83, 18.98], [1.06, 3.91, 19.53], [1.06, 1.01, 20.1], [-1.06, 5.63, 20.73], [3.17, 2.76, 21.29], [1.06, 7.43, 21.85], [1.06, 4.46, 22.57], [1.06, 1.6, 23.03], [7.41, 3.1, 2.0], [3.17, 5.99, 2.51], [5.29, 1.38, 3.29], [5.29, 4.31, 3.74], [5.29, 7.22, 4.41], [7.41, 2.56, 5.0], [3.18, 5.46, 5.56], [5.29, 0.78, 6.14], [5.29, 3.72, 6.74], [5.29, 6.62, 7.3], [7.4, 1.98, 7.91], [3.17, 4.86, 8.52], [5.28, 0.14, 8.99], [5.33, 3.12, 9.81], [5.28, 6.11, 10.16], [7.32, 1.42, 10.96], [3.12, 4.34, 11.63], [3.12, 7.3, 11.8], [5.29, 5.84, 13.19], [5.19, 2.81, 13.63], [3.17, 7.48, 14.45], [3.18, 4.54, 14.78], [7.42, 1.57, 15.44], [5.29, 6.26, 16.08], [5.29, 3.32, 16.56], [5.28, 0.4, 17.21], [3.17, 5.07, 17.8], [7.4, 2.17, 18.36], [5.29, 6.84, 18.96], [5.29, 3.91, 19.54], [5.29, 1.01, 20.1], [3.17, 5.63, 20.74], [7.41, 2.76, 21.29], [5.29, 7.43, 21.85], [5.29, 4.46, 22.56], [5.29, 1.6, 23.03], [11.64, 3.1, 2.0], [7.4, 5.99, 2.51], [9.52, 1.38, 3.29], [9.52, 4.31, 3.74], [9.52, 7.22, 4.39], [11.64, 2.57, 5.0], [7.4, 5.46, 5.55], [9.52, 0.78, 6.15], [9.52, 3.72, 6.72], [9.52, 6.61, 7.28], [11.64, 2.01, 7.93], [7.41, 4.87, 8.46], [9.51, 0.2, 9.06], [9.52, 3.15, 9.76], [9.5, 6.03, 10.2], [11.62, 1.39, 10.85], [7.5, 4.41, 11.47], [7.38, 7.28, 11.79], [9.5, 5.81, 13.16], [9.62, 2.9, 13.39], [7.4, 7.46, 14.44], [7.4, 4.6, 14.87], [11.62, 1.66, 15.3], [9.51, 6.25, 16.08], [9.52, 3.31, 16.52], [9.53, 0.38, 17.25], [7.4, 5.07, 17.81], [11.63, 2.18, 18.35], [9.52, 6.84, 18.96], [9.52, 3.9, 19.53], [9.52, 1.01, 20.1], [7.4, 5.63, 20.74], [11.64, 2.76, 21.29], [9.52, 7.43, 21.85], [9.52, 4.46, 22.56], [9.52, 1.6, 23.03], [1.06, 3.06, 2.0], [1.06, 5.94, 2.32], [3.17, 1.38, 3.31], [-1.06, 4.34, 3.72], [-1.05, 7.21, 4.42], [1.06, 2.54, 4.99], [1.07, 5.47, 5.53], [3.17, 0.77, 6.18], [3.18, 3.7, 6.76], [-1.06, 6.64, 7.29], [1.07, 2.0, 7.91], [1.07, 4.86, 8.54], [3.15, 0.2, 8.94], [3.2, 3.16, 9.88], [-1.08, 5.97, 10.22], [1.04, 1.3, 10.72], [1.01, 4.32, 11.73], [-1.08, 5.88, 13.15], [3.14, 3.03, 13.36], [1.06, 7.44, 14.54], [1.08, 4.58, 14.8], [1.06, 1.71, 15.11], [-1.06, 6.25, 16.09], [3.17, 3.29, 16.52], [3.16, 0.41, 17.25], [1.06, 5.1, 17.76], [1.05, 2.16, 18.32], [-1.06, 6.85, 18.99], [-1.06, 3.91, 19.55], [3.17, 0.98, 20.11], [1.06, 5.64, 20.7], [1.06, 2.75, 21.33], [-1.06, 7.41, 21.78], [-1.06, 4.51, 22.58], [3.17, 1.62, 23.0], [1.06, 6.31, 23.53], [5.29, 3.06, 2.0], [5.29, 5.94, 2.32], [7.41, 1.38, 3.3], [3.17, 4.34, 3.72], [3.17, 7.21, 4.44], [5.29, 2.53, 4.98], [5.28, 5.48, 5.53], [7.41, 0.78, 6.2], [7.4, 3.71, 6.74], [3.18, 6.66, 7.32], [5.28, 1.97, 7.9], [5.28, 4.86, 8.56], [7.39, 0.22, 8.99], [7.46, 3.14, 9.65], [3.2, 5.97, 10.26], [5.16, 1.21, 10.64], [5.31, 7.23, 11.72], [3.25, 5.84, 13.11], [6.18, 3.09, 12.02], [5.29, 7.46, 14.54], [5.34, 4.55, 14.79], [5.3, 1.65, 15.24], [3.18, 6.26, 16.08], [7.41, 3.29, 16.5], [7.42, 0.4, 17.27], [5.29, 5.09, 17.76], [5.29, 2.16, 18.34], [3.18, 6.84, 19.01], [3.18, 3.91, 19.55], [7.41, 0.97, 20.11], [5.29, 5.64, 20.7], [5.29, 2.75, 21.33], [3.18, 7.41, 21.78], [3.17, 4.51, 22.58], [7.41, 1.62, 23.01], [5.29, 6.31, 23.53], [9.52, 3.06, 2.0], [9.52, 5.94, 2.32], [11.64, 1.38, 3.3], [7.4, 4.34, 3.72], [7.4, 7.21, 4.43], [9.52, 2.53, 4.98], [9.52, 5.48, 5.52], [11.64, 0.79, 6.19], [11.64, 3.71, 6.75], [7.4, 6.65, 7.3], [9.52, 1.98, 7.89], [9.53, 4.88, 8.52], [11.62, 0.24, 8.97], [11.62, 3.11, 9.78], [7.37, 5.98, 10.19], [9.54, 1.3, 10.74], [9.56, 4.25, 11.8], [9.45, 7.25, 11.71], [7.35, 5.81, 13.17], [11.7, 3.02, 13.44], [9.51, 7.43, 14.5], [9.44, 4.57, 14.78], [9.51, 1.77, 15.0], [7.4, 6.3, 16.14], [11.62, 3.3, 16.51], [11.63, 0.41, 17.26], [9.51, 5.09, 17.76], [9.52, 2.14, 18.33], [7.4, 6.85, 19.01], [7.41, 3.91, 19.55], [11.64, 0.98, 20.11], [9.52, 5.64, 20.7], [9.52, 2.75, 21.33], [7.4, 7.41, 21.78], [7.4, 4.51, 22.58], [11.64, 1.62, 23.0], [9.52, 6.31, 23.52], [1.04, 7.29, 11.72]]}, "run_times": ["search for forms and paths on the learned potential PET-MAD (251 atoms): 19,774 s on 16 vCPUs (AMD EPYC).", "r²SCAN relaxations of forms, paths and saddles in the DFT code, 18 runs (251 atoms): 20 to 178 s each on one H100.", "force constants on the learned potential PET-MAD, from which DFT's optimiser starts, 17 runs (251 atoms): 81 to 406 s each on 8 vCPUs (AMD EPYC, Intel Xeon).", "search for forms and paths on the learned potential PET-MAD, 10 runs (127 to 251 atoms): 4 to 1,152 s each on 8 vCPUs (AMD EPYC, Intel Xeon).", "r²SCAN single point, with a search for lower electronic states, in the DFT code, 18 runs (251 to 252 atoms): 75 to 150 s each on one H100.", "PBEsol stresses of the perfect crystal, for its lattice, in the DFT code (2 atoms): 5 s on 16 vCPUs (AMD EPYC).", "PBEsol single point, with a search for lower electronic states, in the DFT code, 5 runs (251 to 252 atoms): 36 to 46 s each on one H100.", "RPBE stresses of the perfect crystal, for its lattice, in the DFT code (2 atoms): 5 s on 16 vCPUs (AMD EPYC).", "RPBE single point, with a search for lower electronic states, in the DFT code, 5 runs (251 to 252 atoms): 36 to 49 s each on one H100.", "r²SCAN relaxations of forms, paths and saddles in the DFT code, 4 runs (127 atoms): 228 to 724 s each on 8 vCPUs (AMD EPYC).", "r²SCAN single point, with a search for lower electronic states, in the DFT code, 4 runs (127 atoms): 30 to 41 s each on one H200.", "PBEsol single point, with a search for lower electronic states, in the DFT code, 2 runs (127 atoms): 25 to 30 s each on one H200.", "RPBE single point, with a search for lower electronic states, in the DFT code, 2 runs (127 atoms): 19 to 24 s each on one H200.", "r²SCAN single point, with a search for lower electronic states, in the DFT code (128 atoms): 316 s on 16 vCPUs (AMD EPYC).", "PBEsol single point, with a search for lower electronic states, in the DFT code (128 atoms): 151 s on 16 vCPUs (AMD EPYC).", "RPBE single point, with a search for lower electronic states, in the DFT code (128 atoms): 141 s on 16 vCPUs (AMD EPYC)."]}